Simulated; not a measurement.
{"formula": "MgCoAl3", "space_group": "Pnma", "property": "optical response and colour of a metal", "method": {"name": "r²SCAN", "program": "dft", "known_error": "In our tests on 21 metals, its reflectance near 633 nm missed the measured one by 4 percentage points in the median, but by 19 to 28 in copper, TiN and AuAl₂, and in an earlier test by 38 in VN."}, "notes": ["The spectrum is that of independent particles, without local fields or spin–orbit coupling. The free electrons' damping isn't calculated, but taken as 0.1 eV. The transitions between bands are smeared by 0.1 eV, and their lifetimes, which would smooth peaks and dips, are left out.", "A reflectance is a flat surface's at normal incidence, and the colour is that of its mirror reflection in daylight. They and ε are means over polarisations. The film is free-standing and has that mean ε, and the sunlight is AM1.5G. The sphere is far smaller than the wavelength, and a value for a range is a mean over photon energy. The dip is the lowest clear local minimum from 390 to 750 nm, and its place is only rough.", "The lowest plasmon is taken as the first energy at which ε₁ rises through zero with an ε₂ under 2, or under 5 if that zero is sharp. The strongest peak of energy loss can lie far higher. Over 8 eV ε₁ often grazes zero, so the plasmon can be many eV wide, and another zero could have counted. Its energy hasn't been tested against measurement.", "The remaining notes are on the crystal's structure and ground state.", "r²SCAN puts the magnetic metals Cr, Fe and Co too low in energy beside many of their compounds, so one that has been made can seem unstable, most of all where that element is among its competing phases."], "values": {"unscreened_plasma_energy_of_free_electrons_eV": 3.96, "least_unscreened_plasma_energy_over_polarisations_eV": 3.44, "polarisation_of_plasmon_and_onset": "along b", "lowest_plasmon_eV": 15.88, "interband_onset_eV": null, "reflectance_percent": {"450 nm": 60, "550 nm": 57, "633 nm": 58, "650 nm": 58}, "permittivity_at_633_nm": {"ε1": -1.5, "ε2": 23}, "dip_in_reflectance": {"wavelength_nm": 530, "reflectance_percent": 57}, "interband_ε2": {"0.5 eV": 75, "0.75 eV": 56, "1 eV": 53, "1.25 eV": 35, "1.5 eV": 26, "2 eV": 23, "3 eV": 17, "5 eV": 6.4}, "plasmonic_quality_−ε1/ε2_at_633_nm": 0.06, "colour_CIELAB": {"L*": 81, "a*": 2, "b*": -2, "C*": 2}, "sunlight_absorbed_by_an_opaque_piece_percent": 36, "daylight_through_a_10_nm_film_percent": 19, "width_of_hyperbolic_range_eV": 0.0, "absorption_of_a_small_sphere_in_water_um2_per_um3": {"400 to 700 nm": 13, "700 to 1350 nm": 4.4}, "mean_interband_ε2_from_800_to_2500_nm": 47}, "structure": {"cell": {"a": 8.122, "b": 3.796, "c": 10.429}, "sites": [["Mg", "4c", 0.1731, 0.25, 0.0111], ["Co", "4c", 0.1445, 0.25, 0.6372], ["Al", "4c", 0.041, 0.25, 0.418], ["Al", "4c", 0.3255, 0.25, 0.2761], ["Al", "4c", 0.418, 0.25, 0.7206]], "relaxed_in": "r²SCAN", "starting_structure": "a calculated one from the Alexandria database"}, "ground_state": {"method": "r²SCAN", "program": "dft", "energy_above_hull_meV_per_atom": 114, "magnetic_order": "none"}, "notes_on_the_results": {"notes": ["The free electrons' plasma energy is 3.96 eV (3.4 along a, 4.8 along b and 3.5 along c). The plasmon is given for light polarised along b, where the crystal conducts best. That polarisation's ε₁ first rises through zero at 2.35 eV, but with an ε₂ of 18 that is too damped to count as a plasmon. The lowest zero that is sharp, or has little loss, is the plasmon at 15.88 eV.", "For light polarised along b, the ε₂ of the transitions between bands is already over 1 at 0.3 eV, the lowest energy that is looked at, so no onset is given. A clear window, in which it stays under 1 just above the plasmon, is looked for only where the plasmon lies under 5 eV.", "At 633 nm, by axis, ε is 4.2 + 27i along a, −4.3 + 20i along b and −4.3 + 21i along c. Depending on the polarisation, it reflects 56% along a, 58% along b and 59% along c, a contrast of 2 points by the unrounded values.", "The absorption of a small sphere of it in water has no strong, clear peak between 0.5 and 5 eV, but rises to 71 μm² per μm³ by 5 eV. The sphere's plasmon needs ε₁ near −3.5 and a small ε₂.", "From 1.42 eV to 2.11 eV, ε₁ is negative for one polarisation and positive for another, and that is the widest of several such stretches. But to count as hyperbolic it has to be larger in size than ε₂ in both, and no such range is 0.05 eV wide. Within that stretch it comes nearest at 1.64 eV, where ε is 4.5 + 26i along a, −9.4 + 22i along b and −15 + 24i along c."]}, "run_times": {"this_property": ["r²SCAN single point with independent-particle optics (20 atoms, 192 k-points, 96-point k-mesh for the optics, 192 bands, k·p interpolation between the k-points): 68 s on 16 vCPUs (Intel Xeon)."]}}